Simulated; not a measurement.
{"formula": "ZnIn2O4", "space_group": "Fd-3m", "property": "quasiparticle band gap", "method": {"name": "G₀W₀ from r²SCAN with the DFT code's correction for the incomplete basis and the self-energy's off-diagonal terms, without phonons or spin–orbit coupling, but for the values that name the coupling", "program": "The DFT code, with the basis correction and the off-diagonal terms from", "known_error": "In our tests on 8 compounds of Zn, G₀W₀ from r²SCAN with the basis correction and the self-energy's diagonal alone missed 4 measured band gaps by 0.3 eV on average (by 11% in the median) and by 0.6 at worst, and was too wide in 3 and too narrow in 1. It lay from 0.13 eV below to 1.20 eV above the 4 measured optical gaps, which excitons can lower, and differed from them by 18% in the median. Spin–orbit coupling was included in those tests. This record also has the off-diagonal terms, which usually narrow the gaps of Zn's oxides. With them and with spin–orbit coupling, in 3 compounds of Zn, G₀W₀ from r²SCAN missed 3 measured band gaps by 0.2 eV on average (by 9% in the median) and by 0.3 at worst, and was too wide in 2 and too narrow in 1."}, "notes": ["For the gap with spin–orbit coupling, each band edge is moved as the coupling moves it in r²SCAN.", "Excitons absorb light below this gap: by some tens of meV in a covalent semiconductor, by up to several tenths of an eV in an oxide, and by 1 to 4 eV where molecular ions or separate groups, such as NO₂⁻ or VO₄³⁻, hold them."], "caution": "Some of these results are doubtful; see the notes after them.", "structure": {"origin_choice": 2, "cell": {"a": 8.925}, "sites": [["Zn", "8a", 0.125, 0.125, 0.125], ["In", "16d", 0.5, 0.5, 0.5], ["O", "32e", 0.256, 0.256, 0.256]], "relaxed_in": "r²SCAN", "starting_structure": "a calculated one from the Materials Project"}, "values": {"band_gap_eV": 3.38, "gap_type": "indirect, but nearly direct", "valence_top_at": "L", "conduction_bottom_at": "Γ", "least_direct_gap_eV": 3.4, "least_direct_gap_at": "Γ", "numerical_error_eV": 0.25, "quasiparticle_weight_at_valence_top": 0.76, "quasiparticle_weight_at_conduction_bottom": 0.83, "gap_between_the_same_states_in_r²SCAN_eV": 1.92, "gap_between_the_same_states_with_bare_exchange_eV": 10.9, "band_gap_with_spin_orbit_eV": 3.37, "least_direct_gap_with_spin_orbit_eV": 3.4}, "ground_state": {"method": "r²SCAN", "program": "dft", "energy_above_hull_meV_per_atom": 33, "band_gap_eV": 1.92, "magnetic_order": "none"}, "notes_on_the_results": {"notes": ["Other k-points, in another valley or along a flat band, lie so near an edge in energy that whether the gap is direct is too close to tell. Taken at face value, the valence band is 0.02 eV lower at Γ than at L.", "On 27 k-points, with the screening and the empty bands cut off at 100 eV, G₀W₀'s gap is an unconverged 2.87 eV between the two states that form the edges with the basis correction, but before the bands mix. Extrapolating the mesh, from 16 and 27 points, changes that by +0.02 eV. The DFT code's own correction for the incomplete basis, taken from two further runs on that finer mesh, one without it and one with it and with the program's own choice of bands and screening cutoff, changes it by +0.53 eV. The self-energy's off-diagonal terms, which let the bands mix, are from one more run on that mesh, and change the gap by −0.04 eV. An edge lies between the mesh's points, where the correction is interpolated. The numerical error is about ±0.25 eV, mostly from the basis. The basis's share of that error isn't measured for this crystal, but is taken as 40% of the correction, and at least 0.25 eV. That of the mixing isn't estimated, and is left out.", "Where r²SCAN mixes Zn's filled 3d levels into the valence top, the off-diagonal terms can undo part of that and raise the top, though no second code has checked by how much.", "The weights Z, the gaps between the same states and any remark on the bands' order are for the states before they mix.", "The compact d levels of Zn converge very slowly with the basis in GW, so where they form a band edge, the gap rests on the DFT code's correction for that basis, and may be off by a few tenths of an eV. Its accuracy isn't established for Zn, where the error may be larger.", "Spin–orbit coupling changes r²SCAN's gap by under 0.02 eV.", "The quasiparticle equation is linearised, but for the off-diagonal terms' effect, which is the difference between its roots with and without them. The weights Z are from the runs without the basis correction.", "The DFT code gives the quasiparticle levels and their correction for the basis, and our own scripts extrapolate them in k-points and interpolate them onto a denser mesh of k-points.", "The remaining notes are on the crystal's structure and ground state.", "Learned potentials relaxed some other structures of this formula and put them higher, and DFT didn't calculate them, so one may still be lower."]}, "run_times": {"this_property": ["G₀W₀@r²SCAN quasiparticle energies with their ground state, 2 runs (14 atoms, 466 bands, 100 eV screening cutoff): 9 s (16 k-points) and 17 s (3×3×3 k-mesh) on 4 vCPUs (AMD EPYC).", "r²SCAN single point with band energies (14 atoms, 4×4×4 k-mesh, bands at 4 k-points): 7 s on 4 vCPUs (Intel Xeon Platinum 8488C).", "G₀W₀@r²SCAN quasiparticle energies without the basis correction, with their ground state (14 atoms, 3×3×3 k-mesh, 466 bands, 100 eV screening cutoff): 56 s on 4 vCPUs (Intel Xeon).", "G₀W₀@r²SCAN quasiparticle energies with the basis correction, with their ground state (14 atoms, 3×3×3 k-mesh, 307 bands, 101 eV screening cutoff): 60 s on 4 vCPUs (Intel Xeon).", "G₀W₀@r²SCAN quasiparticle energies with the basis correction and off-diagonal terms, with their ground state (14 atoms, 3×3×3 k-mesh, 307 bands, 101 eV screening cutoff): 37 s on 4 vCPUs (Intel Xeon).", "r²SCAN+SOC single point with band energies (14 atoms, 4×4×4 k-mesh, with a search for the band edges over many further k-points): 11 s on 4 vCPUs (AMD EPYC 9R45).", "Together these used 13 vCPU-minutes."]}}